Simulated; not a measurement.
{"series": "Exchange of OEt in Ti(OEt)4 with a co-reactant, in the gas", "what_changes": "the co-reactant", "about": "These values are gathered from the members' own records, and the series may have further members that aren't given here. A pair of members is compared in the methods that have both. The methods disagree on it if two put it in opposite orders, each by more than any stated margin, and it's otherwise too close to tell if one is within that margin. Signs are counted likewise. A percentage is null where the mean size is within the margin. Agreement between methods doesn't show that they're right.", "quantities": [{"quantity": "the reaction's enthalpy at 298 K, in kJ/mol", "methods_and_checks": ["Single points, in Gaussian bases, on PBE0-D3(BJ) structures, with shared vibrational and spin–orbit terms. CCSD(T) is in a triple-zeta basis, with MP2's correction to quadruple zeta. A member may never have been made. The check that follows covers only the members that are marked as within it. On 30 measured exchange enthalpies (nearly all the mean, per ligand, of replacing all of a centre's halides, methyls or hydrides with HF or water), ωB97M-V is off by a mean of 5 kJ/mol (11%), and passes the marks that were set beforehand."], "members": [{"member": "H2, which leaves H on the centre and gives H–OEt", "ωB97M-V": 131.1, "PBE0-D3(BJ)": 135.0, "r²SCAN-D4": 150.3, "ωB97M(2)": 138.8, "CCSD(T)": 142.3}, {"member": "SiH4, which leaves H on the centre and gives SiH3–OEt", "ωB97M-V": 56.7, "PBE0-D3(BJ)": 68.2, "r²SCAN-D4": 73.1, "ωB97M(2)": 64.1, "CCSD(T)": 65.3}, {"member": "HF, which leaves F on the centre and gives H–OEt", "ωB97M-V": -48.5, "PBE0-D3(BJ)": -45.3, "r²SCAN-D4": -49.0, "ωB97M(2)": -44.8, "CCSD(T)": -37.5}, {"member": "NH3, which leaves NH2 on the centre and gives H–OEt", "ωB97M-V": 67.5, "PBE0-D3(BJ)": 68.6, "r²SCAN-D4": 73.3, "ωB97M(2)": 71.3, "CCSD(T)": 70.6}, {"member": "H2O, which leaves OH on the centre and gives H–OEt", "ωB97M-V": 8.2, "PBE0-D3(BJ)": 11.6, "r²SCAN-D4": 10.6, "ωB97M(2)": 11.9, "CCSD(T)": 13.9}, {"member": "H2S, which leaves SH on the centre and gives H–OEt", "ωB97M-V": 31.7, "PBE0-D3(BJ)": 25.6, "r²SCAN-D4": 30.8, "ωB97M(2)": 28.2, "CCSD(T)": 32.2}], "agreement": {"margin": 4.0, "all methods": {"on_each_member's_sign": {"agree": 6, "disagree": 0}, "on_each_pair's_order": {"agree": 14, "disagree": 0, "too_close_to_tell": 1}}, "PBE0-D3(BJ) against ωB97M-V": {"on_each_member's_sign": {"agree": 6, "disagree": 0}, "on_each_pair's_order": {"agree": 14, "disagree": 0, "too_close_to_tell": 1}, "mean_difference": 2.83, "mean_absolute_difference_as_percent_of_the_mean_size": 8.5, "mean_absolute_difference_in_changes_between_members_as_percent_of_their_mean_size": 8.8}, "r²SCAN-D4 against ωB97M-V": {"on_each_member's_sign": {"agree": 6, "disagree": 0}, "on_each_pair's_order": {"agree": 14, "disagree": 0, "too_close_to_tell": 1}, "mean_difference": 7.07, "mean_absolute_difference_as_percent_of_the_mean_size": 13.2, "mean_absolute_difference_in_changes_between_members_as_percent_of_their_mean_size": 14.0}, "ωB97M(2) against ωB97M-V": {"on_each_member's_sign": {"agree": 6, "disagree": 0}, "on_each_pair's_order": {"agree": 15, "disagree": 0}, "mean_difference": 3.8, "mean_absolute_difference_as_percent_of_the_mean_size": 8.7, "mean_absolute_difference_in_changes_between_members_as_percent_of_their_mean_size": 6.1}, "CCSD(T) against ωB97M-V": {"on_each_member's_sign": {"agree": 6, "disagree": 0}, "on_each_pair's_order": {"agree": 15, "disagree": 0}, "mean_difference": 6.68, "mean_absolute_difference_as_percent_of_the_mean_size": 11.7, "mean_absolute_difference_in_changes_between_members_as_percent_of_their_mean_size": 7.3}}}, {"quantity": "the saddle point's enthalpy over the separate reactants at 298 K, in kJ/mol", "methods_and_checks": ["Single points, in Gaussian bases, on PBE0-D3(BJ) structures, with shared vibrational and spin–orbit terms. CCSD(T) is in a triple-zeta basis, with MP2's correction to quadruple zeta. A member may never have been made. The check that follows covers only the members that are marked as within it. A check on 9 measured activation energies (of β-hydride elimination from alkyls of B, Al and Ga, and of the decay of SiH4, Si2H6 and GeH4) missed its marks, as only 5 gave a saddle in PBE0. With ωB97M-V added for such saddles, 9 of the same cases give one, and ωB97M-V is off by a mean of 10 kJ/mol (6.3%), and most on Si2H6, whose saddle lies under its products. Its changes between like molecules are 83% off, and too few are clear for a verdict. Any complex of the two reactants isn't calculated here. Where a Lewis acid meets a base such as NH3 or H2O, the barrier from their complex can be higher by 100 kJ/mol or more."], "members": [{"member": "H2, which leaves H on the centre and gives H–OEt", "ωB97M-V": 138.2, "PBE0-D3(BJ)": 128.2, "r²SCAN-D4": 127.4, "ωB97M(2)": 137.4, "CCSD(T)": 139.3}, {"member": "HF, which leaves F on the centre and gives H–OEt", "note": "The saddle lies below the separate reactants, which first bind to each other.", "ωB97M-V": -30.7, "PBE0-D3(BJ)": -30.0, "r²SCAN-D4": -42.7, "ωB97M(2)": -30.2, "CCSD(T)": -27.4}, {"member": "NH3, which leaves NH2 on the centre and gives H–OEt", "note": "In enthalpy the saddle lies below the separate products, so parting those takes more than this barrier.", "ωB97M-V": 52.7, "PBE0-D3(BJ)": 48.6, "r²SCAN-D4": 44.3, "ωB97M(2)": 52.7, "CCSD(T)": 50.0}, {"member": "H2O, which leaves OH on the centre and gives H–OEt", "ωB97M-V": 8.7, "PBE0-D3(BJ)": 7.4, "r²SCAN-D4": -2.0, "ωB97M(2)": 8.3, "CCSD(T)": 7.3}, {"member": "H2S, which leaves SH on the centre and gives H–OEt", "note": "In enthalpy the saddle lies below the separate products, so parting those takes more than this barrier.", "ωB97M-V": 27.1, "PBE0-D3(BJ)": 14.8, "r²SCAN-D4": 10.0, "ωB97M(2)": 23.2, "CCSD(T)": 23.4}], "agreement": {"margin": 4.0, "all methods": {"on_each_member's_sign": {"agree": 4, "disagree": 0, "too_close_to_tell": 1}, "on_each_pair's_order": {"agree": 10, "disagree": 0}}, "PBE0-D3(BJ) against ωB97M-V": {"on_each_member's_sign": {"agree": 5, "disagree": 0}, "on_each_pair's_order": {"agree": 10, "disagree": 0}, "mean_difference": -5.4, "mean_absolute_difference_as_percent_of_the_mean_size": 11.0, "mean_absolute_difference_in_changes_between_members_as_percent_of_their_mean_size": 9.1}, "r²SCAN-D4 against ωB97M-V": {"on_each_member's_sign": {"agree": 4, "disagree": 0, "too_close_to_tell": 1}, "on_each_pair's_order": {"agree": 10, "disagree": 0}, "mean_difference": -11.8, "mean_absolute_difference_as_percent_of_the_mean_size": 22.9, "mean_absolute_difference_in_changes_between_members_as_percent_of_their_mean_size": 4.9}, "ωB97M(2) against ωB97M-V": {"on_each_member's_sign": {"agree": 5, "disagree": 0}, "on_each_pair's_order": {"agree": 10, "disagree": 0}, "mean_difference": -0.92, "mean_absolute_difference_as_percent_of_the_mean_size": 2.2, "mean_absolute_difference_in_changes_between_members_as_percent_of_their_mean_size": 2.5}, "CCSD(T) against ωB97M-V": {"on_each_member's_sign": {"agree": 5, "disagree": 0}, "on_each_pair's_order": {"agree": 10, "disagree": 0}, "mean_difference": -0.68, "mean_absolute_difference_as_percent_of_the_mean_size": 4.7, "mean_absolute_difference_in_changes_between_members_as_percent_of_their_mean_size": 4.7}}}]}